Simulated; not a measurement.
{"formula": "Sc2Mg", "space_group": "C2/m", "property": "plasma frequency and Fermi velocity", "method": {"name": "r²SCAN", "program": "The DFT code and BoltzTraP2 26.3.1", "known_error": "In our tests on 28 metals, its plasma frequencies missed the measured ones by 13% in the median and were mostly too high, most of all in the magnets Fe and FeSn, at 1.7 and 2.6 times the measured."}, "notes": ["BoltzTraP2 interpolated the bands from 1428 irreducible k-points. The sums over the Fermi surface are at 300 K, without spin–orbit coupling. The plasma frequency is Drude's, unscreened. All electrons are taken to have one mean free path λ, which isn't calculated. Correlations that make electrons heavier are left out.", "These are the figures of the magnetic order that is given, and can change much with that order.", "The remaining notes are on the crystal's structure and ground state.", "r²SCAN can give a metal moments that are too large, or that the real one lacks, and can choose the wrong order."], "values": {"plasma_frequency_eV": 1.83, "rms_fermi_velocity_1e5_m_per_s": 2.03, "resistivity_times_mean_free_path_1e-16_ohm_m2": 34.3, "lowest_plasma_frequency_eV": 1.33, "highest_plasma_frequency_eV": 2.23, "resistivity_times_mean_free_path_along_best_axis_1e-16_ohm_m2": 27.4, "resistivity_times_mean_free_path_along_worst_axis_1e-16_ohm_m2": 45.8}, "structure": {"cell": {"a": 11.967, "b": 3.259, "c": 7.723, "beta": 104.53}, "sites": [["Sc", "4i", 0.0261, 0, 0.3077], ["Sc", "4i", 0.3043, 0, 0.3647], ["Mg", "4i", 0.3609, 0, 0.9757]], "relaxed_in": "r²SCAN", "starting_structure": "a calculated one from the Alexandria database"}, "ground_state": {"method": "r²SCAN", "program": "dft", "energy_above_hull_meV_per_atom": 27, "magnetic_order": "antiferromagnetic"}, "notes_on_the_results": {"notes": ["The plasma frequency is 2.23 eV along b, 1.84 at 3° from a and 1.33 at 3° from the normal to the ab plane, with a root mean square of 1.83. On their own k-mesh, these sums have 0.76 states per eV and atom at the Fermi level.", "The resistivity times λ is 27.4 × 10⁻¹⁶ Ω m² along b, 34.2 at 4° from the normal to the bc plane and 45.8 at 4° from c, with a harmonic mean of 34.3.", "The remaining notes are on the crystal's structure and ground state.", "Another structure of this formula, one from the Materials Project in space group Cmcm, lies 21 meV per atom below the crystal."]}, "run_times": {"this_property": ["r²SCAN single point with band energies, 8 runs (12 atoms, 384 k-points, spin-polarised): from 61 s to 2.0 min (both of those: bands at 320 k-points) on 16 vCPUs, summing to 12 min.", "BoltzTraP2, band interpolation and Boltzmann transport, 4 runs (12 atoms, 20 bands): from 4 s (78 irreducible k-points) to 14 s (1,428 irreducible k-points) on 4 vCPUs (AMD EPYC), summing to 29 s.", "Together these used 3.1 vCPU-hours."]}}